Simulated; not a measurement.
{"series": "Capture at the (+2/+1) level of O on a group-IV site, in several hosts", "what_changes": "the host", "about": "These values are gathered from the members' own records, and the series may have further members that aren't given here. A pair of members is compared in the methods that have both. The methods disagree on it if two put it in opposite orders, each by more than any stated margin, and it's otherwise too close to tell if one is within that margin. Signs are counted likewise. A percentage is null where the mean size is within the margin. Agreement between methods doesn't show that they're right.", "quantities": [{"quantity": "the level above the valence band, in eV", "methods_and_checks": ["DFT, in supercells of 120 to 224 sites, with the screened hybrid HSE06, r²SCAN with 1/ε∞ of exact exchange (DD-r²SCAN), the middle-range hybrid HISS and plain r²SCAN. Each has its own band edges and its own curves, along the line between the two charges' minima. A small v is a vacancy. HSE06's levels passed their lab check, missing 55 measured ones, mostly in Si, Ge and GaN, by 0.13 eV on average (10% of the gap), while HISS's and r²SCAN's failed it. HSE06's differences within a host missed by 0.14 eV, nearly their own mean size, its only three in oxides were about 0.4 eV too shallow, and no gate oxide or silicon nitride was checked."], "members": [{"member": "O_C in 3C-SiC", "HSE06": 1.9, "DD-r²SCAN": 2.13, "HISS": 2.41, "r²SCAN": 1.45}, {"member": "O_C in 4H-SiC", "note": "It lies on the hexagonal site of C. Its own record has further notes.", "HSE06": 2.13, "DD-r²SCAN": 2.22, "HISS": 2.45, "r²SCAN": 1.71}, {"member": "O_C in diamond", "note": "Its own record has further notes. It's outside the gap in r²SCAN.", "HSE06": 0.33, "DD-r²SCAN": 0.35, "HISS": 0.47, "r²SCAN": -0.08}], "agreement": {"margin": 0.03, "all methods": {"on_each_member's_sign": {"agree": 2, "disagree": 1}, "on_each_pair's_order": {"agree": 3, "disagree": 0}}, "DD-r²SCAN against HSE06": {"on_each_member's_sign": {"agree": 3, "disagree": 0}, "on_each_pair's_order": {"agree": 3, "disagree": 0}, "mean_difference": 0.113, "mean_absolute_difference_as_percent_of_the_mean_size": 7.8, "mean_absolute_difference_in_changes_between_members_as_percent_of_their_mean_size": 11.7}, "HISS against HSE06": {"on_each_member's_sign": {"agree": 3, "disagree": 0}, "on_each_pair's_order": {"agree": 3, "disagree": 0}, "mean_difference": 0.323, "mean_absolute_difference_as_percent_of_the_mean_size": 22.2, "mean_absolute_difference_in_changes_between_members_as_percent_of_their_mean_size": 20.6}, "r²SCAN against HSE06": {"on_each_member's_sign": {"agree": 2, "disagree": 1}, "on_each_pair's_order": {"agree": 3, "disagree": 0}, "mean_difference": -0.427, "mean_absolute_difference_as_percent_of_the_mean_size": 29.4, "mean_absolute_difference_in_changes_between_members_as_percent_of_their_mean_size": 2.2}}}, {"quantity": "the mean of the two charges' relaxation energies, in eV", "methods_and_checks": ["DFT, in supercells of 120 to 224 sites, with the screened hybrid HSE06, r²SCAN with 1/ε∞ of exact exchange (DD-r²SCAN), the middle-range hybrid HISS and plain r²SCAN. Each has its own band edges and its own curves, along the line between the two charges' minima. A small v is a vacancy. These missed their lab check: 20 in HSE06, mostly in GaN, were too large by 0.17 eV on average (53% of their mean), as an offset and not a factor, though changes within a host were good to 28%."], "members": [{"member": "O_C in 3C-SiC", "HSE06": 0.12, "DD-r²SCAN": 0.12, "HISS": 0.12, "r²SCAN": 0.11}, {"member": "O_C in 4H-SiC", "note": "It lies on the hexagonal site of C. Its own record has further notes.", "HSE06": 0.55, "DD-r²SCAN": 0.66, "HISS": 0.73, "r²SCAN": 0.53}, {"member": "O_C in diamond", "note": "Its own record has further notes.", "HSE06": 0.61, "DD-r²SCAN": 0.65, "HISS": 0.88, "r²SCAN": 0.46}], "agreement": {"margin": 0.03, "all methods": {"on_each_member's_sign": {"agree": 3, "disagree": 0}, "on_each_pair's_order": {"agree": 2, "disagree": 1}}, "DD-r²SCAN against HSE06": {"on_each_member's_sign": {"agree": 3, "disagree": 0}, "on_each_pair's_order": {"agree": 2, "disagree": 0, "too_close_to_tell": 1}, "mean_difference": 0.05, "mean_absolute_difference_as_percent_of_the_mean_size": 11.7, "mean_absolute_difference_in_changes_between_members_as_percent_of_their_mean_size": 22.4}, "HISS against HSE06": {"on_each_member's_sign": {"agree": 3, "disagree": 0}, "on_each_pair's_order": {"agree": 3, "disagree": 0}, "mean_difference": 0.15, "mean_absolute_difference_as_percent_of_the_mean_size": 35.2, "mean_absolute_difference_in_changes_between_members_as_percent_of_their_mean_size": 55.1}, "r²SCAN against HSE06": {"on_each_member's_sign": {"agree": 3, "disagree": 0}, "on_each_pair's_order": {"agree": 2, "disagree": 1}, "mean_difference": -0.06, "mean_absolute_difference_as_percent_of_the_mean_size": 14.1, "mean_absolute_difference_in_changes_between_members_as_percent_of_their_mean_size": 28.6}}}, {"quantity": "the classical barrier to capturing a hole, in eV, where the level is in the gap and the curves give one under 2.5", "methods_and_checks": ["DFT, in supercells of 120 to 224 sites, with the screened hybrid HSE06, r²SCAN with 1/ε∞ of exact exchange (DD-r²SCAN), the middle-range hybrid HISS and plain r²SCAN. Each has its own band edges and its own curves, along the line between the two charges' minima. A small v is a vacancy. These missed their lab check: half of 16 in HSE06 were 0.12 to 2.3 eV where the measured activation energy is under 0.09, so a high one doesn't show that the real capture is slow."], "members": [{"member": "O_C in 3C-SiC", "note": "HSE06's is over 2.5."}, {"member": "O_C in 4H-SiC", "note": "It lies on the hexagonal site of C. Its own record has further notes."}, {"member": "O_C in diamond", "note": "Its own record has further notes.", "HSE06": 0.0, "DD-r²SCAN": 0.0, "HISS": 0.0}]}]}